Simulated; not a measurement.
{"formula": "Sc9In3N2", "space_group": "P-3m1", "property": "shifts of the vibrations at Γ with pressure", "method": {"name": "harmonic modes at Γ, from force constants by displacements in r²SCAN, in cells with 2% less and more volume, with the shape and atoms relaxed, in the same magnetic order", "program": "The DFT code, with our own scripts for the modes and their slopes", "known_error": "In our only test on a metal, Sb, the slope was nearly twice the measured one, while in 14 insulators without moments, half of 62 measured slopes, all under 10 cm⁻¹ per GPa, were met within 0.4."}, "notes": ["A Grüneisen parameter is −d ln ν/d ln V, and a slope is that times the frequency over the bulk modulus, both at zero pressure and 0 K.", "In our tests, two codes' Grüneisen parameters differed by up to 0.15 for lines above 170 cm⁻¹, and mostly by up to 0.4 for those from 90 to 150, and none under 90 was compared. For a line near 90 cm⁻¹ that pressure softens fast, they were −5.9 and −4.4.", "In our tests on 20 non-magnetic metals in r²SCAN, 1.5 times the k-points along each axis changed the highest line's Grüneisen parameter by 3% or less in 18, and by 10 and 14% in the other two.", "The k-points can move a metal's low modes far: in our tests a denser mesh raised one by half in one metal, and made a large imaginary one real in another."], "caution": "Some of these results are doubtful; see the notes after them.", "values": {"highest_mode_slope_cm-1_per_GPa": 8.5, "highest_mode_gruneisen_parameter": 1.7, "least_gruneisen_parameter_of_modes_from_50_cm-1": 0.88, "modes": [{"frequency_cm-1": 101, "symmetry": "Eg", "allowed_in": "Raman", "gruneisen_parameter": 1.1, "slope_cm-1_per_GPa": 1.2, "kinetic_energy_and_motion": "In 70%, Sc 29%"}, {"frequency_cm-1": 107, "symmetry": "Eu", "allowed_in": "infrared", "gruneisen_parameter": 1.0, "slope_cm-1_per_GPa": 1.2, "kinetic_energy_and_motion": "In 78%, Sc 21%"}, {"frequency_cm-1": 117, "symmetry": "A2u", "allowed_in": "infrared", "gruneisen_parameter": 1.4, "slope_cm-1_per_GPa": 1.9, "kinetic_energy_and_motion": "In 97%"}, {"frequency_cm-1": 119, "symmetry": "A1g", "allowed_in": "Raman", "gruneisen_parameter": 1.5, "slope_cm-1_per_GPa": 1.9, "kinetic_energy_and_motion": "In 98%"}, {"frequency_cm-1": 131, "symmetry": "Eg", "allowed_in": "Raman", "gruneisen_parameter": 1.4, "slope_cm-1_per_GPa": 2.0, "kinetic_energy_and_motion": "Sc 78%, In 22%"}, {"frequency_cm-1": 135, "symmetry": "Eu", "allowed_in": "infrared", "gruneisen_parameter": 1.6, "slope_cm-1_per_GPa": 2.3, "kinetic_energy_and_motion": "Sc 82%, In 18%"}, {"frequency_cm-1": 141, "symmetry": "A2g", "allowed_in": "neither Raman nor infrared", "gruneisen_parameter": 1.1, "slope_cm-1_per_GPa": 1.7, "kinetic_energy_and_motion": "Sc 100%"}, {"frequency_cm-1": 146, "symmetry": "A2u", "allowed_in": "infrared", "gruneisen_parameter": 1.7, "slope_cm-1_per_GPa": 2.8, "kinetic_energy_and_motion": "In 56%, Sc 42%"}, {"frequency_cm-1": 147, "symmetry": "A1u", "allowed_in": "neither Raman nor infrared", "gruneisen_parameter": 1.1, "slope_cm-1_per_GPa": 1.8, "kinetic_energy_and_motion": "Sc 100%"}, {"frequency_cm-1": 147, "symmetry": "Eu", "allowed_in": "infrared", "gruneisen_parameter": 1.6, "slope_cm-1_per_GPa": 2.7, "kinetic_energy_and_motion": "In 53%, Sc 46%"}, {"frequency_cm-1": 172, "symmetry": "Eg", "allowed_in": "Raman", "gruneisen_parameter": 1.2, "slope_cm-1_per_GPa": 2.3, "kinetic_energy_and_motion": "Sc 94%"}, {"frequency_cm-1": 202, "symmetry": "A1g", "allowed_in": "Raman", "gruneisen_parameter": 1.79, "slope_cm-1_per_GPa": 4.0, "kinetic_energy_and_motion": "Sc 98%"}, {"frequency_cm-1": 203, "symmetry": "Eu", "allowed_in": "infrared", "gruneisen_parameter": 0.91, "slope_cm-1_per_GPa": 2.0, "kinetic_energy_and_motion": "Sc 98%"}, {"frequency_cm-1": 208, "symmetry": "Eg", "allowed_in": "Raman", "gruneisen_parameter": 1.5, "slope_cm-1_per_GPa": 3.5, "kinetic_energy_and_motion": "Sc 95%"}, {"frequency_cm-1": 210, "symmetry": "A1u", "allowed_in": "neither Raman nor infrared", "gruneisen_parameter": 0.88, "slope_cm-1_per_GPa": 2.0, "kinetic_energy_and_motion": "Sc 100%"}, {"frequency_cm-1": 214, "symmetry": "A2u", "allowed_in": "infrared", "gruneisen_parameter": 1.52, "slope_cm-1_per_GPa": 3.6, "kinetic_energy_and_motion": "Sc 96%"}, {"frequency_cm-1": 214, "symmetry": "Eu", "allowed_in": "infrared", "gruneisen_parameter": 2.06, "slope_cm-1_per_GPa": 4.9, "kinetic_energy_and_motion": "Sc 99%"}, {"frequency_cm-1": 227, "symmetry": "Eu", "allowed_in": "infrared", "gruneisen_parameter": 1.21, "slope_cm-1_per_GPa": 3.0, "kinetic_energy_and_motion": "Sc 95%"}, {"frequency_cm-1": 263, "symmetry": "Eu", "allowed_in": "infrared", "gruneisen_parameter": 1.1, "slope_cm-1_per_GPa": 3.2, "kinetic_energy_and_motion": "Sc 94%"}, {"frequency_cm-1": 263, "symmetry": "A2u", "allowed_in": "infrared", "gruneisen_parameter": 1.1, "slope_cm-1_per_GPa": 3.2, "kinetic_energy_and_motion": "Sc 97%"}, {"frequency_cm-1": 266, "symmetry": "A1g", "allowed_in": "Raman", "gruneisen_parameter": 1.51, "slope_cm-1_per_GPa": 4.4, "kinetic_energy_and_motion": "Sc 97%"}, {"frequency_cm-1": 334, "symmetry": "A2u", "allowed_in": "infrared", "gruneisen_parameter": 1.3, "slope_cm-1_per_GPa": 4.8, "kinetic_energy_and_motion": "Sc 98%"}, {"frequency_cm-1": 433, "symmetry": "A1g", "allowed_in": "Raman", "gruneisen_parameter": 1.58, "slope_cm-1_per_GPa": 7.5, "kinetic_energy_and_motion": "N 97%; stretches Sc–N"}, {"frequency_cm-1": 433, "symmetry": "Eg", "allowed_in": "Raman", "gruneisen_parameter": 1.69, "slope_cm-1_per_GPa": 8.1, "kinetic_energy_and_motion": "N 97%; stretches Sc–N"}, {"frequency_cm-1": 449, "symmetry": "A2u", "allowed_in": "infrared", "gruneisen_parameter": 1.77, "slope_cm-1_per_GPa": 8.8, "kinetic_energy_and_motion": "N 88%; stretches Sc–N"}, {"frequency_cm-1": 452, "symmetry": "Eu", "allowed_in": "infrared", "gruneisen_parameter": 1.7, "slope_cm-1_per_GPa": 8.5, "kinetic_energy_and_motion": "N 87%; stretches Sc–N"}], "bulk_modulus_GPa": 91, "percent_change_of_axes_for_1_percent_of_volume": {"a": 0.33, "c": 0.33}}, "structure": {"cell": {"a": 6.338, "c": 7.782}, "sites": [["Sc", "3e", 0.5, 0, 0], ["Sc", "6i", 0.1697, 0.8303, 0.3294], ["In", "1a", 0, 0, 0], ["In", "2d", "1/3", "2/3", 0.6652], ["N", "2d", "1/3", "2/3", 0.162]], "relaxed_in": "r²SCAN", "starting_structure": "a calculated one from the Alexandria database"}, "ground_state": {"method": "r²SCAN", "program": "dft", "energy_above_hull_meV_per_atom": 29, "magnetic_order": "ferromagnetic", "kind_of_order_is_decided_in_this_method": false}, "notes_on_the_results": {"notes": ["If it's really a metal, free electrons largely hide the infrared lines.", "A separate calculation of its harmonic spectrum, by frozen waves, found no imaginary mode at its own wavevectors.", "The remaining notes are on the crystal's structure and ground state.", "The magnetic order is undecided, since the lowest states are too close to rank with confidence. DFT often gives a metal weak moments that the real one lacks, so this one's may not be real."]}, "run_times": {"this_property": ["r²SCAN relaxation in a fixed cell, 5 runs (14 atoms, 448 k-points, spin-polarised): from 24 s (1 step) to 49 s (4 steps) on 16 vCPUs (AMD EPYC), summing to 3.0 min.", "r²SCAN finite-difference Γ-point phonons with their ground state, 3 runs (14 atoms, 448 k-points, spin-polarised): 8.1 to 18 min each on 16 vCPUs, summing to 36 min.", "Together these used 10 vCPU-hours."]}}